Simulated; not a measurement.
{"material": "amorphous Hf₉₄Si₆ oxide", "family": "amorphous high-κ oxides", "design": {"base": "Hf", "second": "Si", "second_percent": 6, "third": null, "third_percent": 0, "fourth": null, "fourth_percent": 0, "nitrogen": 0}, "nominal_atomic_percent": {"Hf": 31.33, "O": 66.67, "Si": 2.0}, "method": "One cell of this glass, which learned potentials quenched from the melt and DFT then relaxed. One cell's values scatter about the glass's. Springs kept the hot anions from pairing. So fast a quench leaves more disorder than a real glass has, and the composition may really crystallise or unmix. VASP then calculated the cells in r²SCAN+rVV10 at one k-point, without spin. A cell counts as relaxed if no force is over 0.15 eV/Å. A learned potential proposes how the ions follow a strain or a field, and directions in which it slides are pinned. That can leave one cell's modulus a fifth too high. The moduli are Voigt's averages, an upper bound. Neighbours are counted within 1.32 times the cation's usual distance to its three nearest anions, and their means are over the cations. The mean bond length averages each kind of bond's median. The formation energy is from the elements' crystals and molecules, whose runs had their own cutoff and k-meshes, with no correction. The electrons' responses are plain r²SCAN's. The spectrum is of independent electrons on a finer mesh, with the empty bands raised by HSE06's shift. Tauc's line is fitted where α is 30,000 to 200,000 per cm, and no gap is given where it ends well below the cells' lowest transitions. The index is at 633 nm, from ε∞ in a finite field, with that spectrum's dispersion.", "check_against_measurements": {"summary": "Against measurements on dense films and bulk glasses of oxides and oxynitrides, this method's mean error, and its root-mean-square error in a change, were: density 1% low and 5% (45 cases); Young's modulus 18% low and 21% (29 cases); index 1% high and 3% (34 cases); dielectric constant κ 3% low and 37% (76 cases); Tauc gap 13% low and 23% (31 cases, and 1 with no value). Over amorphous materials of all sorts, they were 1% high and 2% for 50 bond lengths, and 1% high and 13% for 53 coordination numbers. No formation energy or thermal conductivity was compared.", "properties": {"density": {"bar": "met", "least_change_taken_as_resolved": "12%"}, "Young's modulus": {"bar": "missed, with an error in a change of 21% (23% among films), against a bar of 11% and 64% for predicting no change", "least_change_taken_as_resolved": "26%"}, "refractive index": {"bar": "missed, with an error in a change of 4.1% among films, against a bar of 3.5% and 19% for predicting no change", "least_change_taken_as_resolved": "7%"}, "dielectric constant κ": {"bar": "missed, with an error in a change of 37% (45% among films), against a bar of 15% and 90% for predicting no change", "least_change_taken_as_resolved": "57%"}, "Tauc gap": {"bar": "missed, with an error in a change of 23%, against a bar of 9% and 39% for predicting no change", "least_change_taken_as_resolved": "26%"}, "mean bond length": {"bar": "missed, with an error in a change of 2.7% among films, against a bar of 2% and 22% for predicting no change", "least_change_taken_as_resolved": "4%"}, "mean coordination number": {"bar": "missed, with an error in a change of 13% (15% among films), against a bar of 10% and 69% for predicting no change", "least_change_taken_as_resolved": "17%"}}}, "atoms_in_the_cell": {"Hf": 31, "O": 66, "Si": 2}, "density_g_per_cm3": 8.717, "youngs_modulus_gpa": 126.084, "mean_coordination": 6.03, "mean_bond_length_angstrom": 2.074, "formation_energy_ev_per_atom": -3.651, "bulk_modulus_gpa": 104.459, "shear_modulus_gpa": 48.537, "failures": [], "structure_from_the_learned_potential": {"cubic_cell_side_angstrom": 10.848, "positions_angstrom": {"Hf": [[5.016, 1.478, 9.042], [4.601, 2.533, 3.209], [2.646, 7.625, 1.637], [3.147, 5.973, 4.361], [0.152, 9.082, 10.8], [9.305, 2.792, 2.368], [5.447, 7.088, 10.504], [10.366, 8.489, 3.56], [9.312, 5.435, 4.014], [10.277, 9.648, 7.166], [8.746, 6.314, 0.754], [6.094, 7.421, 5.295], [4.037, 4.206, 10.653], [3.026, 3.242, 6.256], [0.793, 4.678, 9.943], [3.628, 6.149, 7.824], [1.604, 3.722, 2.594], [1.938, 0.358, 3.378], [2.77, 9.279, 9.119], [1.528, 1.756, 0.019], [9.793, 3.781, 7.528], [7.177, 10.45, 3.736], [7.322, 2.807, 5.633], [4.695, 0.255, 6.062], [6.341, 5.181, 2.749], [6.871, 4.12, 8.683], [2.612, 8.706, 5.788], [0.376, 6.533, 6.502], [4.724, 10.278, 1.215], [8.084, 0.476, 0.79], [8.156, 7.56, 8.544]], "O": [[2.793, 1.928, 2.269], [6.801, 7.269, 7.102], [5.166, 5.418, 9.252], [10.844, 6.732, 4.455], [8.448, 0.93, 2.85], [0.985, 2.933, 6.776], [6.649, 6.474, 1.216], [9.781, 10.574, 0.355], [8.696, 3.619, 9.142], [2.604, 7.882, 3.887], [2.65, 4.927, 9.116], [0.323, 2.17, 1.654], [3.407, 9.855, 7.25], [2.213, 5.764, 2.57], [4.935, 3.956, 1.767], [5.32, 0.794, 2.674], [9.652, 7.655, 7.224], [8.621, 9.242, 4.357], [6.335, 2.435, 7.606], [2.061, 3.922, 0.623], [3.058, 10.456, 4.858], [0.58, 8.678, 5.725], [2.051, 7.549, 7.548], [6.058, 3.589, 4.175], [2.132, 5.431, 6.105], [4.596, 8.338, 1.085], [6.703, 8.689, 9.581], [4.392, 4.508, 6.818], [4.999, 6.337, 3.746], [0.006, 5.403, 8.251], [0.28, 10.31, 3.355], [3.02, 3.897, 4.145], [0.891, 1.993, 4.378], [3.85, 6.126, 0.536], [9.429, 7.852, 10.304], [0.465, 2.782, 9.535], [1.625, 10.683, 10.45], [10.665, 4.316, 3.014], [0.376, 0.337, 6.387], [7.411, 6.16, 4.35], [10.035, 4.995, 5.897], [8.256, 4.695, 2.132], [5.724, 3.084, 10.061], [8.385, 9.799, 8.099], [10.382, 5.323, 0.411], [6.804, 9.94, 1.717], [6.903, 0.462, 9.914], [3.392, 2.23, 10.159], [0.627, 8.256, 1.764], [9.448, 2.141, 6.277], [3.765, 1.655, 7.449], [0.552, 9.386, 8.688], [8.324, 2.387, 0.734], [5.733, 9.353, 4.895], [4.286, 10.537, 10.087], [8.633, 3.384, 4.231], [4.186, 7.794, 9.009], [7.821, 4.353, 6.864], [2.934, 9.96, 2.051], [4.031, 1.9, 5.05], [1.994, 8.029, 10.56], [5.824, 10.633, 7.768], [9.193, 7.14, 2.519], [6.606, 0.923, 5.23], [7.587, 6.043, 9.692], [4.132, 7.223, 5.985]], "Si": [[0.188, 1.829, 5.843], [6.932, 10.118, 8.804]]}}, "structure_relaxed_by_dft": {"cubic_cell_side_angstrom": 10.817, "positions_angstrom": {"Hf": [[4.995, 1.47, 9.014], [4.6, 2.534, 3.189], [2.637, 7.608, 1.629], [3.134, 5.952, 4.356], [0.148, 9.052, 10.753], [9.278, 2.786, 2.369], [5.431, 7.07, 10.464], [10.375, 8.451, 3.568], [9.29, 5.413, 4.023], [10.22, 9.635, 7.116], [8.716, 6.304, 0.766], [6.069, 7.394, 5.283], [4.022, 4.193, 10.618], [3.022, 3.236, 6.235], [0.797, 4.679, 9.929], [3.632, 6.139, 7.797], [1.597, 3.721, 2.584], [1.951, 0.366, 3.36], [2.745, 9.255, 9.075], [1.517, 1.754, 0.01], [9.777, 3.752, 7.529], [7.178, 10.405, 3.735], [7.289, 2.803, 5.634], [4.688, 0.255, 6.033], [6.316, 5.186, 2.74], [6.855, 4.118, 8.666], [2.593, 8.69, 5.767], [0.369, 6.51, 6.505], [4.717, 10.237, 1.204], [8.053, 0.47, 0.806], [8.136, 7.529, 8.524]], "O": [[2.795, 1.936, 2.243], [6.749, 7.224, 7.103], [5.149, 5.399, 9.219], [0.02, 6.686, 4.454], [8.44, 0.917, 2.849], [0.98, 2.928, 6.761], [6.634, 6.478, 1.219], [9.748, 10.543, 0.355], [8.67, 3.601, 9.139], [2.563, 7.863, 3.872], [2.645, 4.904, 9.065], [0.327, 2.164, 1.646], [3.399, 9.837, 7.223], [2.202, 5.748, 2.56], [4.923, 3.962, 1.753], [5.321, 0.798, 2.642], [9.612, 7.641, 7.189], [8.634, 9.223, 4.394], [6.316, 2.421, 7.579], [2.056, 3.907, 0.608], [3.072, 10.418, 4.825], [0.566, 8.651, 5.705], [2.046, 7.53, 7.527], [6.045, 3.59, 4.158], [2.131, 5.408, 6.104], [4.593, 8.3, 1.098], [6.68, 8.656, 9.567], [4.412, 4.512, 6.75], [4.974, 6.348, 3.723], [10.804, 5.403, 8.246], [0.297, 10.282, 3.351], [3.024, 3.889, 4.125], [0.905, 2.009, 4.355], [3.821, 6.111, 0.518], [9.395, 7.821, 10.272], [0.457, 2.788, 9.494], [1.613, 10.649, 10.404], [10.63, 4.306, 3.009], [0.415, 0.331, 6.354], [7.383, 6.146, 4.344], [10.007, 4.969, 5.899], [8.231, 4.69, 2.142], [5.707, 3.073, 10.034], [8.351, 9.772, 8.079], [10.358, 5.307, 0.438], [6.801, 9.878, 1.741], [6.862, 0.455, 9.91], [3.377, 2.216, 10.124], [0.621, 8.237, 1.752], [9.418, 2.112, 6.267], [3.751, 1.664, 7.421], [0.53, 9.353, 8.64], [8.279, 2.384, 0.745], [5.718, 9.323, 4.876], [4.271, 10.494, 10.054], [8.61, 3.37, 4.232], [4.174, 7.778, 8.98], [7.806, 4.348, 6.859], [2.925, 9.932, 2.031], [4.021, 1.895, 5.024], [1.983, 7.999, 10.519], [5.804, 10.604, 7.743], [9.175, 7.133, 2.528], [6.588, 0.922, 5.204], [7.554, 6.015, 9.676], [4.106, 7.208, 5.958]], "Si": [[0.195, 1.822, 5.82], [6.902, 10.087, 8.788]]}}, "run_times": ["melt and quench on the learned potential PET-MAD-S 1.6 (with VASP's single points, to correct its pressure), 6 runs (99 atoms): 3,833 to 8,367 s each on 4 vCPUs (AMD EPYC, Intel Xeon).", "r²SCAN+rVV10 relaxation in VASP, 6 runs (99 atoms): 247 to 392 s each on 16 vCPUs (AMD EPYC, Intel Xeon).", "r²SCAN response to a field in VASP, 4 runs (99 atoms): 1,211 to 1,835 s each on 16 vCPUs (AMD EPYC).", "r²SCAN+rVV10 force constants in VASP, 4 runs (99 atoms): 542 to 768 s each on 16 vCPUs (AMD EPYC).", "r²SCAN+rVV10 elastic constants in VASP, 6 runs (99 atoms): 840 to 1,794 s each on 16 vCPUs (AMD EPYC, Intel Xeon).", "HSE06 levels in VASP, 4 runs (99 atoms): 193 to 329 s each on 16 vCPUs (AMD EPYC).", "r²SCAN optical spectrum in VASP, 4 runs (99 atoms): 517 to 1,140 s each on 16 vCPUs (AMD EPYC)."]}